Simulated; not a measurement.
{"formula": "CaIrGe", "space_group": "Pnma", "property": "Bader charges", "method": {"name": "r²SCAN, with Bader's analysis of the density", "program": "our DFT code", "known_error": "In our tests on over 100 crystals, our DFT code's and VASP's mean charges of an element differed by 0.01 e in the median, and by about 0.3 e at most, in perchlorates, where our DFT code's match a calculation with all the electrons."}, "notes": ["A Bader charge is not an oxidation state: in a salt it's usually smaller, and in an alloy it also counts how the atoms share the space.", "Our own script averages the atoms' charges, and gives any maximum of the density on a bond between two like atoms of a non-metal or metalloid to those atoms.", "Electrons between the atoms, as in an electride, count as an atom's unless the density has a maximum there.", "The values leave out spin–orbit coupling."], "structure": {"cell": {"a": 7.209, "b": 4.339, "c": 7.206}, "sites": [["Ca", "4c", 0.0029, 0.25, 0.1801], ["Ir", "4c", 0.349, 0.25, 0.9311], ["Ge", "4c", 0.1949, 0.25, 0.6109]], "relaxed_in": "r²SCAN", "starting_structure": "a calculated one from the Alexandria database"}, "values": {"mean_charges_e": {"Ca": 1.36, "Ir": -1.3, "Ge": -0.06}, "mean_basin_volumes_Å3": {"Ca": 12.8, "Ir": 25.4, "Ge": 18.2}}, "ground_state": {"method": "r²SCAN", "program": "our DFT code", "energy_above_hull_meV_per_atom": 26, "magnetic_order": "none"}, "run_times": {"this_property": ["Our DFT code, r²SCAN single point with Bader charges (12 atoms, 400 k-points): 9 s on 16 vCPUs (AMD EPYC)."]}}